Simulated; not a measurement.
{"formula": "C12H26N6O8", "space_group": "P-1", "property": "Bader charges", "method": {"name": "r²SCAN+rVV10, with Bader's analysis of the density", "program": "our DFT code", "known_error": "In our tests on over 100 crystals, our DFT code's and VASP's mean charges of an element differed by 0.01 e in the median, and by about 0.3 e at most, in perchlorates, where our DFT code's match a calculation with all the electrons."}, "notes": ["Sites are numbered by element in the order of the structure's list, and are given only where an element's atoms differ by 0.05 e or more.", "A Bader charge is not an oxidation state: in a salt it's usually smaller, and in an alloy it also counts how the atoms share the space.", "Our own script averages the atoms' charges, and gives any maximum of the density on a bond between two like atoms of a non-metal or metalloid to those atoms.", "The remaining notes are on the crystal's structure and ground state.", "The gap in r²SCAN+rVV10 is typically 20 to 30% too narrow, by our tests."], "structure": {"cell": {"a": 5.148, "b": 8.395, "c": 10.341, "alpha": 69.65, "beta": 76.22, "gamma": 88.8}, "sites": [["C", "2i", 0.0251, 0.717, 0.1559], ["C", "2i", 0.0442, 0.5316, 0.2416], ["C", "2i", 0.1359, 0.2475, 0.9538], ["C", "2i", 0.2336, 0.5258, 0.3346], ["C", "2i", 0.2588, 0.3554, 0.4427], ["C", "2i", 0.3924, 0.8822, 0.7424], ["H", "1a", 0, 0, 0], ["H", "1h", 0.5, 0.5, 0.5], ["H", "2i", 0.0621, 0.2145, 0.7726], ["H", "2i", 0.1196, 0.4611, 0.1706], ["H", "2i", 0.1532, 0.5267, 0.6922], ["H", "2i", 0.119, 0.814, 0.6506], ["H", "2i", 0.1754, 0.6133, 0.3926], ["H", "2i", 0.2264, 0.7782, 0.1007], ["H", "2i", 0.2186, 0.0278, 0.5847], ["H", "2i", 0.2883, 0.6257, 0.8496], ["H", "2i", 0.3339, 0.0073, 0.1958], ["H", "2i", 0.4348, 0.5743, 0.2675], ["H", "2i", 0.4535, 0.8722, 0.3395], ["H", "2i", 0.4677, 0.2914, 0.0977], ["O", "2i", 0.1314, 0.2249, 0.4568], ["O", "2i", 0.136, 0.0894, 0.0321], ["O", "2i", 0.2624, 0.3631, 0.9663], ["O", "2i", 0.4208, 0.3558, 0.5215], ["N", "2i", 0.2362, 0.9082, 0.6528], ["N", "2i", 0.4035, 0.7286, 0.8373], ["N", "2i", 0.4585, 0.9868, 0.2618]], "relaxed_in": "r²SCAN+rVV10", "starting_structure": "a measured one from the Crystallography Open Database"}, "values": {"mean_charges_e": {"C": 0.87, "H": 0.3, "O": -1.27, "N": -1.33}, "charges_of_unlike_sites_e": {"C1": -0.01, "C2": 0.03, "C3": 1.69, "C4": -0.02, "C5": 1.68, "C6": 1.86, "H1": 0.65, "H2": 0.64, "H3": 0.05, "H4": 0.03, "H5": 0.0, "H6": 0.49, "H7": 0.04, "H8": 0.05, "H9": 0.51, "H10": 0.48, "H11": 0.49, "H12": 0.06, "H13": 0.48, "H14": 0.51}, "mean_basin_volumes_Å3": {"C": 6.2, "H": 4.0, "O": 16.1, "N": 16.5}}, "ground_state": {"method": "r²SCAN+rVV10", "program": "our DFT code", "energy_above_hull_meV_per_atom": 77, "magnetic_order": "none"}, "notes_on_the_results": {"notes": ["The remaining notes are on the crystal's structure and ground state.", "Its volume ends 5% smaller than in the measured structure from which it began. The calculation leaves out thermal and zero-point expansion."]}, "run_times": {"this_property": ["Our DFT code, r²SCAN+rVV10 single point with Bader charges (52 atoms, 112 k-points): 29 s on 16 vCPUs (AMD EPYC)."]}}